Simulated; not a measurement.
{"material": "amorphous Al₆₈Mg₂₃B₉ oxynitride with 9% N", "family": "silicate glasses and oxynitrides", "design": {"base": "Al", "second": "B", "second_percent": 9, "third": "Mg", "third_percent": 23, "fourth": null, "fourth_percent": 0, "nitrogen": 9}, "nominal_atomic_percent": {"Al": 29.24, "B": 3.87, "Mg": 9.89, "N": 5.13, "O": 51.87}, "method": "The learned potential PET-MAD-S 1.6 cooled 6 melts of about 100 atoms (starting temperature 3200 to 3800 K) at 89 to 100 K/ps, with its pressure corrected to DFT's, to 45% of their starting temperature, and then to 300 K in a few ps. r²SCAN+rVV10 then relaxed each glass's atoms and volume at 0 K. Springs kept the hot anions from pairing. So fast a quench leaves more disorder than a real glass has, and the composition may really crystallise or unmix. VASP then calculated the cells in r²SCAN+rVV10 at one k-point, without spin. A cell counts as relaxed if no force is over 0.15 eV/Å. A learned potential proposes how the ions follow a strain or a field, and directions in which it slides are pinned. That can leave one cell's modulus a fifth too high. The moduli are Voigt's averages, an upper bound. Neighbours are counted within 1.32 times the cation's usual distance to its three nearest anions, and their means are over the cations. The mean bond length averages each kind of bond's median. The formation energy is from the elements' crystals and molecules, whose runs had their own cutoff and k-meshes, with no correction. The electrons' responses are plain r²SCAN's. The spectrum is of independent electrons on a finer mesh, with the empty bands raised by HSE06's shift. Tauc's line is fitted where α is 30,000 to 200,000 per cm, and no gap is given where it ends well below the cells' lowest transitions. The index is at 633 nm, from ε∞ in a finite field, with that spectrum's dispersion.", "check_against_measurements": {"summary": "Against measurements on dense films and bulk glasses of oxides and oxynitrides, this method's mean error, and its root-mean-square error in a change, were: density 1% low and 5% (45 cases); Young's modulus 18% low and 21% (29 cases); index 1% high and 3% (34 cases); dielectric constant κ 3% low and 37% (76 cases); Tauc gap 13% low and 23% (31 cases, and 1 with no value). Over amorphous materials of all sorts, they were 1% high and 2% for 50 bond lengths, and 1% high and 13% for 53 coordination numbers. No formation energy or thermal conductivity was compared.", "properties": {"density": {"bar": "met", "least_change_taken_as_resolved": "12%"}, "Young's modulus": {"bar": "missed, with an error in a change of 21% (23% among films), against a bar of 11% and 64% for predicting no change", "least_change_taken_as_resolved": "26%"}, "refractive index": {"bar": "missed, with an error in a change of 4.1% among films, against a bar of 3.5% and 19% for predicting no change", "least_change_taken_as_resolved": "7%"}, "dielectric constant κ": {"bar": "missed, with an error in a change of 37% (45% among films), against a bar of 15% and 90% for predicting no change", "least_change_taken_as_resolved": "57%"}, "Tauc gap": {"bar": "missed, with an error in a change of 23%, against a bar of 9% and 39% for predicting no change", "least_change_taken_as_resolved": "26%"}, "mean bond length": {"bar": "missed, with an error in a change of 2.7% among films, against a bar of 2% and 22% for predicting no change", "least_change_taken_as_resolved": "4%"}, "mean coordination number": {"bar": "missed, with an error in a change of 13% (15% among films), against a bar of 10% and 69% for predicting no change", "least_change_taken_as_resolved": "17%"}}}, "density_g_per_cm3": {"mean": 2.96, "standard_error": 0.016, "cells": 6}, "youngs_modulus_gpa": {"mean": 138.241, "standard_error": 2.074, "cells": 6}, "refractive_index": {"mean": 1.683, "standard_error": 0.004, "cells": 4}, "static_dielectric_constant": {"mean": 8.044, "standard_error": 0.278, "cells": 4}, "tauc_gap_ev": {"mean": 4.996, "standard_error": 0.115, "cells": 4}, "mean_coordination": {"mean": 4.34, "standard_error": 0.039, "cells": 6}, "mean_bond_length_angstrom": {"mean": 1.835, "standard_error": 0.005, "cells": 6}, "formation_energy_ev_per_atom": {"mean": -2.912, "standard_error": 0.008, "cells": 6}, "reuss_lower_bound_on_youngs_modulus_gpa": 129.881, "neighbours": {"Al": {"N": {"number": 0.466, "median_distance_angstrom": 1.87}, "O": {"number": 3.875, "median_distance_angstrom": 1.788}}, "B": {"N": {"number": 0.739, "median_distance_angstrom": 1.439}, "O": {"number": 2.348, "median_distance_angstrom": 1.398}}, "Mg": {"N": {"number": 0.4, "median_distance_angstrom": 2.162}, "O": {"number": 4.417, "median_distance_angstrom": 2.029}}, "N": {"Al": {"number": 2.645, "median_distance_angstrom": 1.87}, "B": {"number": 0.548, "median_distance_angstrom": 1.439}, "Mg": {"number": 0.774, "median_distance_angstrom": 2.162}}, "O": {"Al": {"number": 2.186, "median_distance_angstrom": 1.788}, "B": {"number": 0.173, "median_distance_angstrom": 1.398}, "Mg": {"number": 0.849, "median_distance_angstrom": 2.029}}}, "spectrum": {"note": "Near and below the gap it includes the defect states that so fast a quench leaves.", "photon_energy_ev": [4.0, 4.5, 5.0, 5.5, 6.0, 6.5, 7.0, 7.5, 8.0], "epsilon_2": [0.0, 0.001, 0.013, 0.06, 0.195, 0.384, 0.546, 0.767, 1.083]}, "notes_on_the_results": {"remarks": ["HSE06's highest filled and lowest empty levels at Γ, which may be a defect's, lie 4.98, 4.59, 4.85, 4.49 eV apart in the cells. It puts the six levels on each side of the gap 1.04 eV further apart, on average, than r²SCAN does.", "Tauc's line is fitted to the cells' mean r²SCAN spectrum of independent electrons, raised by that much, where α is 30,000 to 200,000 cm⁻¹. α first reaches 10,000 cm⁻¹ at 5.55 eV and 100,000 cm⁻¹ at 7.00 eV.", "The cells' own indices are 1.681, 1.673, 1.692, 1.686, and those cells' mean density is 2.945 g/cm³."]}, "run_times": ["melt and quench on the learned potential PET-MAD-S 1.6 (with VASP's single points, to correct its pressure), 6 runs (100 to 102 atoms): 2,723 to 5,704 s each on 4 vCPUs (AMD EPYC, Intel Xeon).", "r²SCAN+rVV10 relaxation in VASP, 6 runs (100 to 102 atoms): 172 to 290 s each on 16 vCPUs (AMD EPYC, Intel Xeon).", "r²SCAN response to a field in VASP, 4 runs (100 atoms): 411 to 915 s each on 16 vCPUs (AMD EPYC, Intel Xeon).", "r²SCAN+rVV10 force constants in VASP, 4 runs (100 atoms): 327 to 554 s each on 16 vCPUs (AMD EPYC, Intel Xeon).", "r²SCAN+rVV10 elastic constants in VASP, 6 runs (100 to 102 atoms): 695 to 1,967 s each on 16 vCPUs (AMD EPYC).", "HSE06 levels in VASP, 4 runs (100 atoms): 70 to 112 s each on 16 vCPUs (AMD EPYC, Intel Xeon).", "r²SCAN optical spectrum in VASP, 4 runs (100 atoms): 416 to 534 s each on 16 vCPUs (AMD EPYC)."]}